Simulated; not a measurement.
{"formula": "Ba2Ni2Ga", "space_group": "R-3m", "property": "electric field gradients and quadrupole couplings", "method": {"name": "r²SCAN+rVV10", "program": "our DFT code", "known_error": "In our tests on 74 crystals, none a known magnet or with a U, 83 quadrupole couplings lay typically 10% from the measured ones, but small ones can be far off, and in four salts with nearly degenerate d orbitals Fe's Mössbauer splittings were mostly 1.6 to 3 times too large."}, "notes": ["The gradients are for atoms at rest. Vzz is the tensor's principal value of largest size. A coupling is the size of eQVzz/h, for the isotope's tabulated quadrupole moment Q (Stone, IAEA, INDC(NDS)-0833, 2021).", "The gradient at Ni is less sure than the known error says. In our repeats of gradients over 0.3 × 10²¹ V/m² that passed our other checks, our DFT code's and VASP's sizes differed by over a quarter at 17 of 48 sites of Ni and 12 of 44 of Ir, against 4% of all others.", "The gradients are those of the magnetic state, whose order, uneven filling of the orbitals or slight distortion can give a site a gradient or an asymmetry that the structure's symmetry forbids. Where it makes a site's atoms differ, the largest is given. An NQR line leaves out the hyperfine field of that order, which would split it.", "The remaining notes are on the crystal's structure and ground state.", "r²SCAN+rVV10 can give a metal moments that are too large, or that the real one lacks, and can choose the wrong order."], "caution": "Some of these results are doubtful; see the notes after them.", "values": {"sites": {"Ba": {"Vzz_1e21_V_per_m2": -5.2, "asymmetry": 0.0, "isotope": "137Ba", "quadrupole_coupling_size_MHz": 29.6, "highest_NQR_line_MHz": 14.8}, "Ni": {"Vzz_1e21_V_per_m2": 4.33, "asymmetry": 0.0, "isotope": "61Ni", "quadrupole_coupling_size_MHz": 17.0, "highest_NQR_line_MHz": 8.48}, "Ga": {"Vzz_1e21_V_per_m2": 10.9, "asymmetry": 0.0, "Vzz_axis": "along c", "isotope": "69Ga", "quadrupole_coupling_size_MHz": 45.2, "highest_NQR_line_MHz": 22.6}}}, "structure": {"cell": {"a": 4.195, "c": 27.551}, "sites": [["Ba", "6c", 0, 0, 0.4268], ["Ni", "6c", 0, 0, 0.32], ["Ga", "3a", 0, 0, 0]], "relaxed_in": "r²SCAN+rVV10", "starting_structure": "a calculated one from the Alexandria database"}, "ground_state": {"method": "r²SCAN+rVV10", "program": "our DFT code", "energy_above_hull_meV_per_atom": 0, "magnetic_order": "ferromagnetic", "kind_of_order_is_decided_in_this_method": false}, "notes_on_the_results": {"notes": ["By Löwdin's projections, Ga's p orbital along the axis of Vzz holds 0.79 electrons, and the two across it 0.92 each on average. These counts move charge from anions to cations, so they compare only between sites with like neighbours, and to about 0.03 electron. In our tests an imbalance of under 0.2 electron followed the gradient poorly.", "At Ba and Ni, a coarser mesh of k-points may change the gradient by up to a quarter, or by 0.04 × 10²¹ V/m² where it is small.", "The remaining notes are on the crystal's structure and ground state.", "The magnetic order is undecided, since a rougher run with opposed spins, which are slight within the atomic spheres, ended near or below parallel spins and wasn't followed up."]}, "run_times": {"this_property": ["Our DFT code, r²SCAN+rVV10 single point with electric field gradients, 2 runs (5 atoms, spin-polarised): 36 s (1,350 k-points) and 65 s (3,267 k-points) on 16 vCPUs (AMD EPYC).", "Our DFT code, r²SCAN+rVV10 single point (5 atoms, 722 k-points, spin-polarised): 31 s on 16 vCPUs (AMD EPYC).", "Together these used 35 vCPU-minutes."]}}